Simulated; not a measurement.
{"material": "AlN with La on 8.33% of the cation sites, with the dopants filling whole columns along c, stress-free", "series": ["AlN with 4 La on cation sites, in a cell of 48 formula units, stress-free: the dopants' arrangement changes", "AlN with 4 X on cation sites, in a cell of 48 formula units, with the dopants filling whole columns along c, stress-free: the element X changes", "AlN with n La on cation sites, in a cell of 48 formula units, with the dopants filling whole columns along c, stress-free: the number n changes"], "method": "Plane-wave PAW DFT in our DFT code, with static nuclei, in a neutral periodic cell of 48 formula units, Al44La4N48. Structures were searched with the learned potential PET-MAD, which also proposed the steps, and relaxed on r²SCAN+rVV10's forces at the k-point (¼, ¼, ¼). Values in r²SCAN, PBEsol and LDA are each relaxed again in that functional, on its own lattice, and HSE06's are single points on the r²SCAN+rVV10 structures. Energies, gaps and charges are taken on four k-points that include Γ, after a search for lower electronic states, which also tries spin in the main method, and in the others if the gap is narrow. A gap is between the last filled and the first empty level there, a defect's included. The smooth cutoff is centred at 570 eV, or 510 eV in HSE06. The cell's size and c/a are free, and it keeps its hexagonal or cubic shape. Coordinations are Hoppe's effective ones, with their weighted bond lengths. The layered structure is the wurtzite's own cell, relaxed with each column's mean buckling held at zero, so it needn't be a minimum. Rock salt and zinc blende have a quasi-random arrangement of their own. Two cells' levels are lined up by the mean electrostatic potential at their N atoms. There is no vibrational, surface or interface energy.", "known_errors": ["The checks against measurements give mean differences, for r²SCAN+rVV10 unless another method is named. Our marks were set beforehand. A value's is in brackets, and changes between compositions or stresses have to be within 50% of their size, with 80% going the right way.", "The lattice constant a, against AlScN and GaScN films: 0.8% off on 13 values (mark 1%); the changes are 31% off; 9 of 9 go the right way. This met our marks.", "The ratio c/a, against AlScN, AlBN, GaScN and ZnMgO films: 0.9% off on 20 values (mark 1.5%); the changes are 33% off; 12 of 12 go the right way. This met our marks.", "The HSE06 gap, against AlScN, AlBN, AlYN and ZnMgO films: 12% off on 13 values (mark 10%); the changes are 39% off; 7 of 8 go the right way. This missed our marks.", "The dopant's share past which rock salt is lower than wurtzite, against where it first appears in films: 33% off on 4 values (mark 25%). This missed our marks. It's 49% against 35 to 40% in AlScN, 37% against 58% in ZnMgO, and 19% against 30% in AlCrN.", "Other dopants weren't checked, nor the effects of vacancies or strain.", "VASP's r²SCAN+rVV10 differs by 1% on 7 energies (of 339 meV per formula unit on average).", "In undoped crystals, on 33 energies (of 350 meV per formula unit on average), the differences from the RPA are 3% for r²SCAN+rVV10, 5% for r²SCAN, 9% for PBEsol, 6% for LDA and 4% for HSE06.", "A doped cell's stress-free phases are searched twice, the second time harder. So a lower form may remain.", "Another quasi-random arrangement of the dopants changed 36 energies between phases by 5% on average, and 27 meV per formula unit at most."], "energy_over_the_wurtzite_phase_meV_per_formula_unit": {"layered hexagonal (held flat)": {"r²SCAN+rVV10": 298.8, "r²SCAN": 306.8, "PBEsol": 250.9, "LDA": 251.1, "HSE06": 293.2, "methods_agree_on_the_sign": "yes"}, "rock salt": {"r²SCAN+rVV10": 487.9, "r²SCAN": 522.7, "PBEsol": 380.5, "LDA": 378.2, "HSE06": 480.7, "methods_agree_on_the_sign": "yes"}, "zinc blende": {"r²SCAN+rVV10": 95.0, "r²SCAN": 95.3, "PBEsol": 87.9, "LDA": 89.9, "HSE06": 99.0, "methods_agree_on_the_sign": "yes"}}, "lowest_of_these": {"r²SCAN+rVV10": "wurtzite", "r²SCAN": "wurtzite", "PBEsol": "wurtzite", "LDA": "wurtzite", "HSE06": "wurtzite"}, "changes": {"from": "AlN with La on 8.33% of the cation sites, stress-free", "the wurtzite phase's own energy, in meV per formula unit": {"r²SCAN+rVV10": -51.6, "r²SCAN": -51.3, "PBEsol": -46.3, "LDA": -48.4, "HSE06": -50.1, "methods_agree_on_the_sign": "yes"}, "the layered hexagonal (held flat) phase's energy over the wurtzite phase's, in meV per formula unit": {"r²SCAN+rVV10": 24.3, "r²SCAN": 24.4, "PBEsol": 23.4, "LDA": 21.3, "HSE06": 24.6, "methods_agree_on_the_sign": "yes"}, "the rock salt phase's energy over the wurtzite phase's, in meV per formula unit": {"r²SCAN+rVV10": 51.6, "r²SCAN": 51.3, "PBEsol": 46.3, "LDA": 48.4, "HSE06": 50.0, "methods_agree_on_the_sign": "yes"}, "the zinc blende phase's energy over the wurtzite phase's, in meV per formula unit": {"r²SCAN+rVV10": 51.6, "r²SCAN": 51.3, "PBEsol": 46.3, "LDA": 48.4, "HSE06": 50.1, "methods_agree_on_the_sign": "yes"}, "the wurtzite phase's gap, in eV": {"r²SCAN+rVV10": 0.36, "r²SCAN": 0.36, "PBEsol": 0.34, "LDA": 0.36, "HSE06": 0.35, "methods_agree_on_the_sign": "yes"}, "the wurtzite phase's last filled and first empty levels, in eV": {"HSE06": [-0.23, 0.11]}}, "phases": {"wurtzite": {"search": "PET-MAD relaxed 51 starts, of which 51 kept this phase, and r²SCAN+rVV10 refined 2.", "r²SCAN+rVV10": {"a_A": 3.168, "c_A": 5.101, "c_over_a": 1.61, "mean_u": 0.3802, "least_and_most_buckling_of_a_column_A": [0.12, 0.77], "volume_per_cation_site_A3": 22.17, "by_element": {"Al": {"coordination": 4.0, "bond_A": 1.901, "bader_charge_e": 2.49}, "La": {"coordination": 4.6, "bond_A": 2.375, "bader_charge_e": 1.84}, "N": {"coordination": 3.7, "bond_A": 1.903, "bader_charge_e": -2.44}}}, "r²SCAN": {"a_A": 3.173, "c_A": 5.108}, "PBEsol": {"a_A": 3.175, "c_A": 5.104}, "LDA": {"a_A": 3.15, "c_A": 5.066}, "gap_eV": {"r²SCAN+rVV10": 3.76, "r²SCAN": 3.78, "PBEsol": 3.11, "LDA": 3.27, "HSE06": 4.58}}, "layered hexagonal (held flat)": {"r²SCAN+rVV10": {"a_A": 3.423, "c_A": 4.149, "c_over_a": 1.212, "mean_u": 0.5, "least_and_most_buckling_of_a_column_A": [0.0, 0.0], "volume_per_cation_site_A3": 21.04, "by_element": {"Al": {"coordination": 4.7, "bond_A": 1.962, "bader_charge_e": 2.52}, "La": {"coordination": 4.5, "bond_A": 2.342, "bader_charge_e": 1.79}, "N": {"coordination": 4.5, "bond_A": 1.966, "bader_charge_e": -2.46}}}, "r²SCAN": {"a_A": 3.428, "c_A": 4.154}, "PBEsol": {"a_A": 3.429, "c_A": 4.158}, "LDA": {"a_A": 3.403, "c_A": 4.117}, "gap_eV": {"r²SCAN+rVV10": 2.55, "r²SCAN": 2.59, "PBEsol": 2.03, "LDA": 2.12, "HSE06": 3.26}, "last_filled_and_first_empty_levels'_shifts_from_the_wurtzite_phase_eV": {"HSE06": [0.89, -0.43]}}, "rock salt": {"search": "PET-MAD relaxed 51 starts, of which 51 kept this phase, and r²SCAN+rVV10 refined 2.", "r²SCAN+rVV10": {"a_A": 4.216, "volume_per_cation_site_A3": 18.73, "by_element": {"Al": {"coordination": 5.2, "bond_A": 2.01, "bader_charge_e": 2.52}, "La": {"coordination": 6.3, "bond_A": 2.424, "bader_charge_e": 1.8}, "N": {"coordination": 4.9, "bond_A": 2.013, "bader_charge_e": -2.46}}}, "r²SCAN": {"a_A": 4.224}, "PBEsol": {"a_A": 4.213}, "LDA": {"a_A": 4.179}, "gap_eV": {"r²SCAN+rVV10": 2.76, "r²SCAN": 2.77, "PBEsol": 2.39, "LDA": 2.37, "HSE06": 3.43}, "last_filled_and_first_empty_levels'_shifts_from_the_wurtzite_phase_eV": {"HSE06": [0.63, -0.51]}}, "zinc blende": {"search": "PET-MAD relaxed 51 starts, of which 51 kept this phase, and r²SCAN+rVV10 refined 2.", "r²SCAN+rVV10": {"a_A": 4.462, "volume_per_cation_site_A3": 22.21, "by_element": {"Al": {"coordination": 4.0, "bond_A": 1.904, "bader_charge_e": 2.48}, "La": {"coordination": 4.0, "bond_A": 2.311, "bader_charge_e": 1.79}, "N": {"coordination": 3.7, "bond_A": 1.907, "bader_charge_e": -2.43}}}, "r²SCAN": {"a_A": 4.468}, "PBEsol": {"a_A": 4.469}, "LDA": {"a_A": 4.434}, "gap_eV": {"r²SCAN+rVV10": 3.13, "r²SCAN": 3.17, "PBEsol": 2.54, "LDA": 2.57, "HSE06": 3.84}, "last_filled_and_first_empty_levels'_shifts_from_the_wurtzite_phase_eV": {"HSE06": [0.19, -0.55]}}}, "r²SCAN+rVV10_structure_of_the_wurtzite_phase": {"cell_A": [[9.504, 0.0, 0.0], [0.0, 10.974, 0.0], [0.0, 0.0, 10.201]], "fractional_positions": {"Al": "0.9955 0.9997 0.9991; 0.1630 0.2627 0.9988; 0.0049 0.1674 0.2481; 0.1652 0.4215 0.2483; 0.9955 0.9997 0.4991; 0.1630 0.2627 0.4988; 0.0049 0.1674 0.7481; 0.1652 0.4215 0.7483; 0.9951 0.4993 0.9981; 0.1590 0.7411 0.9984; 0.0046 0.6670 0.2491; 0.1570 0.9112 0.2551; 0.9951 0.4993 0.4981; 0.1590 0.7411 0.4984; 0.0046 0.6670 0.7491; 0.1570 0.9112 0.7551; 0.5029 0.2592 0.9986; 0.3284 0.1783 0.2562; 0.4971 0.4075 0.2486; 0.5029 0.2592 0.4986; 0.3284 0.1783 0.7562; 0.4971 0.4075 0.7486; 0.3342 0.5013 0.9961; 0.4987 0.7459 0.0029; 0.3250 0.6694 0.2461; 0.5013 0.9207 0.2529; 0.3342 0.5013 0.4961; 0.4987 0.7459 0.5029; 0.3250 0.6694 0.7461; 0.5013 0.9207 0.7529; 0.6751 0.9973 0.9961; 0.8348 0.2452 0.9983; 0.6658 0.1654 0.2461; 0.8370 0.4040 0.2488; 0.6751 0.9973 0.4961; 0.8348 0.2452 0.4983; 0.6658 0.1654 0.7461; 0.8370 0.4040 0.7488; 0.6715 0.4883 0.0062; 0.8430 0.7555 0.0050; 0.8410 0.9256 0.2484; 0.6715 0.4883 0.5062; 0.8430 0.7555 0.5050; 0.8410 0.9256 0.7484", "La": "0.3354 0.0002 0.0023; 0.3354 0.0002 0.5023; 0.6646 0.6664 0.2523; 0.6647 0.6664 0.7523", "N": "0.0056 0.0060 0.1863; 0.1643 0.2567 0.1872; 0.0044 0.1665 0.4379; 0.1629 0.4257 0.4374; 0.0057 0.0060 0.6863; 0.1643 0.2567 0.6872; 0.0044 0.1665 0.9379; 0.1629 0.4257 0.9374; 0.9956 0.5002 0.1879; 0.1643 0.7475 0.1858; 0.9943 0.6607 0.4362; 0.1359 0.8980 0.4354; 0.9956 0.5002 0.6879; 0.1643 0.7475 0.6858; 0.9943 0.6607 0.9362; 0.1359 0.8980 0.9354; 0.3270 0.0064 0.2406; 0.4969 0.2439 0.1860; 0.3320 0.2035 0.4356; 0.5030 0.4227 0.4360; 0.3270 0.0064 0.7406; 0.4969 0.2439 0.6860; 0.3320 0.2035 0.9356; 0.5030 0.4227 0.9360; 0.3356 0.5011 0.1872; 0.4644 0.7705 0.1775; 0.3327 0.6667 0.4346; 0.5356 0.8961 0.4275; 0.3356 0.5011 0.6872; 0.4644 0.7705 0.6775; 0.3327 0.6667 0.9346; 0.5356 0.8961 0.9275; 0.6672 0.0000 0.1846; 0.8370 0.2410 0.1873; 0.6643 0.1656 0.4371; 0.8356 0.4100 0.4372; 0.6672 0.0000 0.6846; 0.8370 0.2410 0.6873; 0.6643 0.1655 0.9371; 0.8356 0.4100 0.9372; 0.6679 0.4631 0.1856; 0.8641 0.7687 0.1854; 0.6730 0.6603 0.4905; 0.8357 0.9191 0.4358; 0.6679 0.4631 0.6856; 0.8641 0.7687 0.6854; 0.6730 0.6603 0.9905; 0.8357 0.9191 0.9358"}}, "run_times": ["one phase's search with PET-MAD, and its r²SCAN+rVV10 relaxations in our DFT code, 4 runs (96 atoms): 150 to 235 s each on 8 vCPUs (AMD EPYC, Intel Xeon).", "one phase's search with PET-MAD, and its r²SCAN+rVV10 relaxations in our DFT code, 2 runs (96 atoms): 157 to 181 s each on 4 vCPUs (AMD EPYC).", "one route's r²SCAN+rVV10 relaxations and elastic bands in our DFT code, with starts and steps from PET-MAD (96 atoms): 1,089 s on 8 vCPUs (Intel Xeon).", "r²SCAN+rVV10 single points in our DFT code, with a search for lower electronic states and Bader charges (96 atoms): 1,093 s on 8 vCPUs (Intel Xeon).", "the phases, bands and saddle relaxed again in r²SCAN, in our DFT code, with steps from PET-MAD (96 atoms): 432 s on 8 vCPUs (Intel Xeon).", "r²SCAN single points in our DFT code, with a search for lower electronic states (96 atoms): 107 s on 8 vCPUs (Intel Xeon).", "the phases, bands and saddle relaxed again in PBEsol, in our DFT code, with steps from PET-MAD (96 atoms): 455 s on 8 vCPUs (Intel Xeon).", "PBEsol single points in our DFT code, with a search for lower electronic states (96 atoms): 142 s on 8 vCPUs (Intel Xeon).", "the phases, bands and saddle relaxed again in LDA, in our DFT code, with steps from PET-MAD (96 atoms): 534 s on 8 vCPUs (Intel Xeon).", "LDA single points in our DFT code, with a search for lower electronic states (96 atoms): 125 s on 8 vCPUs (Intel Xeon).", "HSE06 single points in our DFT code, with a search for lower electronic states (96 atoms): 32 s on one H100."]}